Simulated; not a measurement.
{"material": "Fd-3m ZrW₂(111) on Pm-3m LaPd₃(111)", "family": "joints between two conductors", "design": {"substrate": "LaPd3", "film": "ZrW2", "fit": 1}, "method": "One abrupt interface between two stoichiometric slabs in vacuum, at 0 K, with the film strained to the substrate. Indices are on the axes of each space group's standard setting. Each crystal was relaxed beforehand in r²SCAN+rVV10 in VASP. The learned potential PET-MAD ranked its faces and endings, and with D3 chose the arrangement, and but for magnetic metals and some other magnets set the film's thinning and inner displacements and each slab's far face, which DFT holds as they are. r²SCAN+rVV10 in our DFT code (PAW, 480 eV, dipole correction) relaxed up to 6 Å on each side of the interface, and the same atoms of each slab alone, for up to three pairs of endings. The values are those of the pair with the highest work of separation less the cost of its two cuts, which is the potential's less what the bare slabs gain in DFT.", "check_against_measurements": {"summary": "The works were compared with published values for 30 pairs. The 6 pairs of solid elements, whose values rest on estimated surface energies, were 0.27 J/m² off (root mean square), but the 24 of a metal on a carbide, nitride or boride, mostly measured as liquid drops and then raised by 28% (the median by which the solid metals' calculated surface energies exceed their liquids' measured surface tensions), were 1.3 J/m² too high on average, and their differences hardly beat predicting none (1.15 against 1.26 J/m²). The work functions of 41 faces, nearly all of elements, were 0.31 eV off, and 0.11 eV too low on average. Works between other compounds, and the distance, are unchecked. About a fifth of the library was added after this comparison: most of its magnets, ordered alloys and semimetals, every crystal of over 24 atoms, and those with Pr, Nd or a noble gas.", "properties": {"work of separation": {"bar": "missed, with an error in a change of 1.18 J/m², against a bar of 0.45 and 1.44 for predicting no change", "least_change_taken_as_resolved": "1.45 J/m²"}, "contact potential": {"bar": "missed, with an error in a change of 0.41 eV, against a bar of 0.30 and 0.82 for predicting no change", "least_change_taken_as_resolved": "0.45 eV"}}}, "warnings": ["Nothing tests how far the two crystals would react in time, or whether this interface could be grown. Other faces, endings or oxygen contents can give very different values."], "caution": "Some of these results are doubtful; see the notes after them.", "substrate": {"formula": "LaPd3", "space_group": "Pm-3m", "lattice_lengths_A": [4.184, 4.184, 4.184], "face": "(111)", "cells_in_the_ending": 1, "outer_planes_before_relaxing": "LaPd₃, LaPd₃ at 2.4 Å", "on_the_relaxed_bare_face": "each element's outermost atom lies at a depth of 0.0 Å for La and 0.3 Å for Pd", "bare_work_function_eV": 3.69}, "film": {"formula": "ZrW2", "space_group": "Fd-3m", "lattice_lengths_A": [7.607, 7.607, 7.607], "face": "(111)", "cells_in_the_ending": 1, "outer_planes_before_relaxing": "W₃, Zr at 1.6 Å, W at 2.2 Å, Zr at 2.7 Å", "on_the_relaxed_bare_face": "each element's outermost atom lies at a depth of 0.0 Å for W and 1.6 Å for Zr", "note": "The lattice lengths are the unstrained crystal's, and the bare levels the strained film's.", "bare_work_function_eV": 5.34}, "fit": "4 cells of ZrW₂(111) on 3 of LaPd₃(111), with [1-10] along [1-21], in 91.0 Å² and 132 atoms; the film is strained by −4.7% and −4.7% in the plane and +3.4% along its normal", "values": {"work_of_separation_J_per_m2": 4.34, "shortest_distance_across_A": 2.78, "contact_potential_eV": 1.65}, "standard_errors": {}, "definitions": {"work_of_separation_J_per_m2": "The energy to part the interface into two relaxed slabs, with the film still strained.", "shortest_distance_across_A": "The shortest distance between an atom of the substrate and one of the film.", "contact_potential_eV": "The film's work function less the substrate's, on the bare faces that join."}, "search": ["the learned potential PET-MAD, with D3's dispersion, relaxed 30 placings of 3 pairs of endings, and has a work of separation of 4.20 J/m² for this one", "LaPd₃ ends, before relaxing and in one cell of its face, in LaPd₃, LaPd₃ at 2.4 Å", "ZrW₂ ends, before relaxing and in one cell of its face, in W₃, Zr at 1.6 Å, W at 2.2 Å, Zr at 2.7 Å"], "other_endings": ["in the same DFT with ZrW₂ ending in Zr, W at 0.5 Å, Zr at 1.1 Å, W₃ at 2.7 Å, which ranks 1.16 J/m² behind: contact potential +0.07 eV and work of separation 3.20 J/m², with a bare work function of 3.77 eV for ZrW₂ and Zr–Pd nearest across (its joined cell's furthest atom, of Pd, moved 0.37 Å)", "in the same DFT with ZrW₂ ending in Zr, W₃ at 1.6 Å, which ranks 1.37 J/m² behind: contact potential −1.05 eV and work of separation 3.32 J/m², with a bare work function of 2.65 eV for ZrW₂ and Zr–La nearest across (its joined cell's furthest atom, of Pd, moved 1.43 Å; less sure, for a rearranged joined cell)"], "bonding": "shortest distance across 2.78 Å (W–Pd, the film's atom first); contacts within 1.17 times their covalent radii and 0.7 Å of both atoms' shortest: W–Pd 39.6 per nm² at 2.78–2.87 Å, Zr–Pd 3.3 per nm² at 2.93 Å, W–La 9.9 per nm² at 3.20–3.48 Å, Zr–La 1.1 per nm² at 4.00 Å", "structure": {"cell_A": [[0.0, 10.248, 0.0], [-8.875, -5.124, 0.0], [0.0, 0.0, 38.4]], "symbols": "La Pd Pd Pd La Pd Pd Pd La Pd Pd Pd La Pd Pd Pd La Pd Pd Pd La Pd Pd Pd La Pd Pd Pd La Pd Pd Pd La Pd Pd Pd La Pd Pd Pd La Pd Pd Pd La Pd Pd Pd La Pd Pd Pd La Pd Pd Pd La Pd Pd Pd Zr W Zr W W W Zr W Zr W W W Zr W Zr W W W Zr W Zr W W W Zr W Zr W W W Zr W Zr W W W Zr W Zr W W W Zr W Zr W W W Zr W Zr W W W Zr W Zr W W W Zr W Zr W W W Zr W Zr W W W", "substrate_atoms": 60, "positions_from_the_learned_potential_A": [[-5.92, 3.43, 7.18], [-1.5, 0.87, 7.42], [-2.96, 3.4, 7.42], [-4.42, 0.87, 7.41], [-5.92, 0.0, 9.74], [-4.47, 2.58, 9.72], [-2.96, -0.03, 9.72], [-7.36, 2.59, 9.72], [-2.96, 1.71, 12.14], [-7.4, 4.27, 12.14], [-5.92, 1.71, 12.14], [-4.44, 4.27, 12.14], [-5.91, 3.41, 14.62], [-1.48, 0.85, 14.61], [-2.95, 3.38, 14.48], [-4.4, 0.86, 14.48], [-5.93, -0.01, 16.65], [-4.46, 2.56, 18.2], [-5.84, 5.27, 17.03], [-7.46, 2.43, 17.05], [-0.0, 3.43, 7.18], [-4.46, 6.0, 7.42], [-5.91, -1.72, 7.42], [-7.38, -4.25, 7.41], [-8.87, -5.12, 9.74], [-7.43, -2.54, 9.72], [-5.92, 5.09, 9.72], [-1.44, 2.59, 9.72], [-5.92, -3.42, 12.14], [-1.48, 4.27, 12.14], [0.0, 1.71, 12.14], [-7.4, -0.85, 12.14], [-0.0, 3.41, 14.62], [-4.47, 5.98, 14.48], [-5.93, -1.75, 14.48], [-7.4, 5.98, 14.61], [-8.87, 5.12, 17.06], [-7.24, -2.56, 17.05], [-8.86, -0.03, 18.2], [-1.64, 2.55, 17.03], [-2.96, -1.7, 7.18], [-7.42, 0.87, 7.42], [-8.87, 3.4, 7.42], [-1.46, 6.0, 7.41], [-2.96, 5.13, 9.74], [-1.51, 7.71, 9.72], [-8.87, -0.03, 9.72], [-4.4, -2.54, 9.72], [-0.0, 6.83, 12.14], [-4.44, -0.85, 12.14], [-2.96, 6.83, 12.14], [-1.48, -0.85, 12.14], [-2.96, 8.53, 14.62], [-7.42, 0.88, 14.48], [-8.87, 3.41, 14.61], [-1.46, 6.0, 14.48], [-2.95, 5.12, 16.68], [-1.38, 7.54, 17.03], [-3.04, 0.13, 17.05], [-4.42, -2.55, 18.2], [-8.86, 5.13, 31.22], [-7.39, 2.56, 30.74], [-1.47, 2.56, 30.18], [-8.13, 3.85, 28.52], [-1.47, 0.0, 28.52], [-8.13, -3.84, 28.52], [-1.48, 2.56, 26.8], [-8.87, -5.12, 26.25], [-7.39, 2.56, 25.69], [-0.73, 1.28, 23.97], [-7.4, 5.13, 23.97], [-0.74, 3.84, 23.98], [-7.4, 2.57, 22.25], [-1.47, 2.56, 21.7], [-8.87, 5.12, 21.06], [-2.22, 3.86, 19.51], [-8.86, -2.57, 19.38], [-2.21, 1.26, 19.43], [-8.86, 0.0, 31.22], [-7.39, -2.56, 30.74], [-1.47, 7.69, 30.18], [-8.13, -1.28, 28.52], [-1.47, 5.13, 28.52], [-8.13, 1.28, 28.52], [-1.48, 7.69, 26.8], [-8.87, 0.0, 26.25], [-7.39, -2.56, 25.69], [-0.74, 6.41, 23.98], [-7.4, 0.0, 23.99], [-0.74, 8.97, 23.97], [-7.4, -2.57, 22.25], [-1.48, 7.69, 21.71], [-0.0, 5.12, 21.16], [-2.21, -1.27, 19.38], [-8.86, 2.57, 19.44], [-2.23, 6.38, 19.5], [-4.43, 7.69, 31.22], [-2.95, 5.12, 30.74], [-5.91, 0.0, 30.18], [-3.69, 6.41, 28.52], [-5.91, -2.56, 28.52], [-3.69, -1.28, 28.52], [-5.92, 0.0, 26.8], [-4.44, -2.56, 26.25], [-2.96, 5.13, 25.69], [-5.17, -1.29, 23.99], [-2.95, 7.69, 23.98], [-5.17, 1.29, 23.99], [-2.95, 5.12, 22.29], [-5.91, -0.0, 21.77], [-4.43, 7.68, 21.16], [-6.65, 1.28, 19.52], [-4.43, -0.0, 19.52], [-6.65, -1.29, 19.52], [-4.43, 2.57, 31.22], [-2.95, -0.0, 30.74], [-5.91, 5.13, 30.18], [-3.69, 1.28, 28.52], [-5.91, 2.56, 28.52], [-3.69, 3.84, 28.52], [-5.92, 5.13, 26.8], [-4.44, 2.56, 26.25], [-2.96, 0.0, 25.69], [-5.17, 3.84, 23.98], [-2.95, 2.56, 23.98], [-5.18, 6.4, 23.98], [-2.94, -0.0, 22.25], [-5.92, 5.12, 21.71], [-4.44, 2.56, 21.16], [-6.67, -3.84, 19.44], [-4.41, 5.12, 19.5], [-6.66, 3.83, 19.38]], "relaxed_positions_A": [[-5.92, 3.43, 7.18], [-1.5, 0.87, 7.42], [-2.96, 3.4, 7.42], [-4.42, 0.87, 7.41], [-5.92, 0.0, 9.74], [-4.47, 2.58, 9.72], [-2.96, -0.03, 9.72], [-7.36, 2.59, 9.72], [-2.96, 1.71, 12.14], [-7.4, 4.27, 12.14], [-5.92, 1.71, 12.14], [-4.44, 4.27, 12.14], [-5.92, 3.42, 14.62], [-1.47, 0.85, 14.62], [-2.93, 3.38, 14.49], [-4.39, 0.86, 14.48], [-5.91, 0.0, 16.64], [-4.45, 2.56, 18.3], [-5.86, 5.25, 17.08], [-7.46, 2.45, 17.07], [-0.0, 3.43, 7.18], [-4.46, 6.0, 7.42], [-5.91, -1.72, 7.42], [-7.38, -4.25, 7.41], [-8.87, -5.12, 9.74], [-7.43, -2.54, 9.72], [-5.92, 5.09, 9.72], [-1.44, 2.59, 9.72], [-5.92, -3.42, 12.14], [-1.48, 4.27, 12.14], [0.0, 1.71, 12.14], [-7.4, -0.85, 12.14], [-0.0, 3.41, 14.62], [-4.48, 5.97, 14.49], [-5.94, -1.76, 14.48], [-7.4, 5.97, 14.61], [-8.87, 5.12, 17.08], [-7.26, -2.58, 17.06], [-8.86, -0.02, 18.3], [-1.63, 2.53, 17.07], [-2.96, -1.7, 7.18], [-7.42, 0.87, 7.42], [-8.87, 3.4, 7.42], [-1.46, 6.0, 7.41], [-2.96, 5.13, 9.74], [-1.51, 7.71, 9.72], [-8.87, -0.03, 9.72], [-4.4, -2.54, 9.72], [0.0, 6.83, 12.14], [-4.44, -0.85, 12.14], [-2.96, 6.83, 12.14], [-1.48, -0.85, 12.14], [-2.96, 8.53, 14.62], [-7.42, 0.9, 14.48], [-8.88, 3.42, 14.61], [-1.46, 6.02, 14.49], [-2.95, 5.12, 16.67], [-1.37, 7.57, 17.07], [-3.02, 0.12, 17.06], [-4.43, -2.56, 18.29], [-8.86, 5.13, 31.31], [-7.38, 2.56, 30.84], [-1.46, 2.57, 30.28], [-8.13, 3.85, 28.61], [-1.47, 0.0, 28.61], [-8.13, -3.84, 28.61], [-1.47, 2.57, 26.9], [-8.87, -5.12, 26.35], [-7.39, 2.56, 25.78], [-0.74, 1.28, 24.04], [-7.4, 5.12, 24.04], [-0.73, 3.84, 24.05], [-7.4, 2.57, 22.3], [-1.47, 2.57, 21.78], [-8.87, 5.12, 21.08], [-2.23, 3.86, 19.53], [-8.86, -2.57, 19.43], [-2.23, 1.27, 19.48], [-8.86, 0.0, 31.31], [-7.38, -2.56, 30.84], [-1.46, 7.69, 30.28], [-8.13, -1.28, 28.61], [-1.47, 5.13, 28.61], [-8.13, 1.28, 28.61], [-1.47, 7.69, 26.9], [-8.87, 0.0, 26.35], [-7.39, -2.56, 25.78], [-0.74, 6.41, 24.06], [-7.4, -0.0, 24.06], [-0.73, 8.97, 24.04], [-7.4, -2.58, 22.3], [-1.48, 7.69, 21.78], [0.0, 5.12, 21.22], [-2.22, -1.27, 19.42], [-8.86, 2.57, 19.48], [-2.22, 6.39, 19.52], [-4.42, 7.69, 31.31], [-2.95, 5.12, 30.84], [-5.9, 0.0, 30.28], [-3.69, 6.41, 28.61], [-5.91, -2.56, 28.61], [-3.69, -1.28, 28.61], [-5.91, 0.0, 26.9], [-4.43, -2.56, 26.35], [-2.95, 5.13, 25.78], [-5.17, -1.29, 24.06], [-2.95, 7.69, 24.06], [-5.17, 1.28, 24.06], [-2.96, 5.12, 22.35], [-5.91, 0.0, 21.83], [-4.42, 7.69, 21.23], [-6.65, 1.27, 19.53], [-4.44, -0.01, 19.53], [-6.65, -1.28, 19.53], [-4.42, 2.57, 31.31], [-2.95, -0.0, 30.84], [-5.9, 5.13, 30.28], [-3.69, 1.29, 28.61], [-5.91, 2.57, 28.61], [-3.69, 3.84, 28.61], [-5.91, 5.13, 26.9], [-4.43, 2.56, 26.35], [-2.95, 0.0, 25.78], [-5.18, 3.84, 24.05], [-2.95, 2.56, 24.06], [-5.18, 6.41, 24.06], [-2.94, -0.0, 22.3], [-5.91, 5.13, 21.78], [-4.44, 2.57, 21.22], [-6.67, -3.84, 19.48], [-4.41, 5.13, 19.52], [-6.66, 3.83, 19.44]], "largest_force_eV_per_A": 0.039}, "notes_on_the_results": {"warnings": ["The joined cell has rearranged, moving an atom of Pd in LaPd₃ by 1.3 Å, and another search could end elsewhere."]}, "run_times": ["structure search with the learned potential PET-MAD and D3 (132 atoms): 201 s on 16 vCPUs (Intel Xeon).", "r²SCAN+rVV10 relaxation of a slab in our DFT code, 7 runs (60 to 132 atoms): 81 to 747 s each on 16 vCPUs (Intel Xeon).", "r²SCAN+rVV10 single point of a slab in our DFT code, 3 runs (132 atoms): 301 to 469 s each on 60 vCPUs (Intel Xeon).", "r²SCAN+rVV10 single point of a slab in our DFT code, 4 runs (60 to 72 atoms): 88 to 184 s each on 16 vCPUs (Intel Xeon)."]}